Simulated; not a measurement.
{"formula": "Ba3NCl3", "space_group": "C2/m", "property": "Bader charges", "method": {"name": "r²SCAN+rVV10, with Bader's analysis of the density", "program": "our DFT code", "known_error": "In our tests on over 100 crystals, our DFT code's and VASP's mean charges of an element differed by 0.01 e in the median, and by about 0.3 e at most, in perchlorates, where our DFT code's match a calculation with all the electrons."}, "notes": ["A Bader charge is not an oxidation state: in a salt it's usually smaller, and in an alloy it also counts how the atoms share the space.", "Our own script averages the atoms' charges, and gives any maximum of the density on a bond between two like atoms of a non-metal or metalloid to those atoms.", "The remaining notes are on the crystal's structure and ground state.", "The gap in r²SCAN+rVV10 is typically 20 to 30% too narrow, by our tests."], "structure": {"cell": {"a": 8.754, "b": 13.369, "c": 7.772, "beta": 100.71}, "sites": [["Ba", "4i", 0.1041, 0, 0.3163], ["Ba", "8j", 0.1962, 0.3539, 0.226], ["N", "4i", 0.1806, 0, 0.6468], ["Cl", "4g", 0, 0.1669, 0], ["Cl", "4h", 0, 0.2512, 0.5], ["Cl", "4i", 0.391, 0, 0.1411]], "relaxed_in": "r²SCAN+rVV10", "starting_structure": "a calculated one from the Alexandria database"}, "values": {"mean_charges_e": {"Ba": 1.44, "N": -1.78, "Cl": -0.85}, "mean_basin_volumes_Å3": {"Ba": 29.9, "N": 21.5, "Cl": 36.9}}, "ground_state": {"method": "r²SCAN+rVV10", "program": "our DFT code", "energy_above_hull_meV_per_atom": 56, "magnetic_order": "none"}, "run_times": {"this_property": ["Our DFT code, r²SCAN+rVV10 single point with Bader charges (14 atoms, 96 k-points): 8 s on 16 vCPUs (AMD EPYC)."]}}